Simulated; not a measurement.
{"formula": "ScNiGe", "space_group": "Pnma", "property": "relaxed structure and formation energy", "method": {"name": "r²SCAN", "program": "dft", "known_error": "On alloys and other crystals with few anions or none in our tests, it missed measured formation enthalpies by 0.05 eV per atom and volumes by 1.5% on average. Its competing phases and elements may have used one too. Put on one zero, their energies agreed within 0.13 meV per atom in nine of ten, but about one magnetic run in fifty ended in another state."}, "notes": ["A learned potential took the relaxation's first steps, and DFT finished it. No distortion of lower symmetry was looked for, except any that an order of spins or orbitals brings, so the crystal may be unstable against one.", "The hull is built from a list of measured and predicted phases of these elements, in the same method. Most of those were relaxed by a learned potential and then loosely by DFT, which in a few left the potential's cell as it was.", "In our tests the cohesive energies of 22 transition metals missed by 0.4 eV per atom on average, and a compound carries its elements' errors in proportion.", "The states at the Fermi level are averaged over about 0.1 eV.", "The formation energy is relative to hcp Sc (ferromagnetic in r²SCAN, unlike the real metal; the moments lower it by about 40 meV per atom), ferromagnetic fcc Ni and diamond Ge."], "caution": "Some of these results are doubtful; see the notes after them.", "values": {"formation_energy_eV_per_atom": -0.849, "energy_above_hull_meV_per_atom": 0, "cohesive_energy_eV_per_atom": 5.04, "band_gap_eV": 0.0, "states_at_fermi_level_per_eV_per_atom": 0.43, "unenhanced_sommerfeld_coefficient_mJ_per_K2_per_mol_of_atoms": 1.02, "density_g_per_cm3": 6.34, "volume_Å3_per_atom": 15.4, "magnetic_order": "none", "dimensions_of_bonding": 3, "is_polar": false, "nearest_neighbours_Å": {"Ni–Ge": 2.37, "Sc–Ni": 2.78}, "neighbours": {"Sc": "6 Ni at 2.78 to 3.03 Å, 6 Ge (2 at 2.82, 3 at 2.88 and 1 at 2.99 Å) and 4 Sc (2 at 3.29 and 2 at 3.56 Å)", "Ni": "4 Ge (2 at 2.37, 1 at 2.41 and 1 at 2.53 Å) and 6 Sc at 2.78 to 3.03 Å", "Ge": "4 Ni (2 at 2.37, 1 at 2.41 and 1 at 2.53 Å) and 6 Sc (2 at 2.82, 3 at 2.88 and 1 at 2.99 Å)"}, "shortest_distances_of_other_pairs_Å": {"Ni–Ni": 3.35, "Ge–Ge": 3.58}, "lowest_mixture_of_other_formulas": [{"formula": "Sc3Ni2Ge3", "space_group": "Cmcm", "share_of_atoms": 0.485, "formation_energy_eV_per_atom": -0.857, "structure_is_by_analogy": true}, {"formula": "Sc3Ni4Ge4", "space_group": "Immm", "share_of_atoms": 0.333, "formation_energy_eV_per_atom": -0.764, "structure_is_from": "the Materials Project"}, {"formula": "Sc2Ni3Ge", "space_group": "P6_3/mmc", "share_of_atoms": 0.182, "formation_energy_eV_per_atom": -0.66, "structure_is_from": "Alexandria"}], "energy_above_that_mixture_meV_per_atom": -59}, "structure": {"cell": {"a": 6.464, "b": 4.064, "c": 7.034}, "sites": [["Sc", "4c", 0.0063, 0.25, 0.2078], ["Ni", "4c", 0.3126, 0.25, 0.9207], ["Ge", "4c", 0.2044, 0.25, 0.5927]], "relaxed_in": "r²SCAN", "before_relaxation": {"source": "a calculated one from the Materials Project", "space_group": "Pnma", "cell": {"a": 6.47, "b": 4.069, "c": 7.038}, "sites": [["Sc", "4c", 0.0063, 0.25, 0.2071], ["Ni", "4c", 0.3115, 0.25, 0.9206], ["Ge", "4c", 0.2034, 0.25, 0.5924]]}}, "notes_on_the_results": {"notes": ["Learned potentials relaxed some other structures of this formula and put them higher, and DFT didn't calculate them, so one may still be lower. The nearest is in space group P-62m, and is estimated to lie about 45 meV per atom higher.", "The relaxed crystal is itself among the listed phases, one from the Materials Project, and the Materials Project or the COD lists a sample in its space group.", "No lower state came from starting with parallel or opposed spins."]}, "run_times": {"relaxation_and_ground_state": ["r²SCAN single point, 8 runs (12 atoms): from 12 s (168 k-points, light settings) to 39 s (168 k-points, spin-polarised, light settings) on 4 vCPUs (AMD EPYC), summing to 3.0 min.", "r²SCAN single point, 4 runs: from 9 s (12 atoms, 504 k-points) to 19 s (24 atoms, 90 k-points, spin-polarised, light settings) on 16 vCPUs (AMD EPYC), summing to 54 s.", "r²SCAN relaxation (12 atoms, 224 k-points, 5 steps): 8 s on 16 vCPUs (AMD EPYC).", "r²SCAN single point with band energies (12 atoms, 224 k-points, bands at 224 k-points): 12 s on 16 vCPUs (AMD EPYC).", "Together these used 32 vCPU-minutes."]}}